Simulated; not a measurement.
{"formula": "YMgInTe3", "space_group": "Cmcm", "property": "electronic permittivity and Born charges", "method": {"name": "HSE06 perturbation theory, with the ions held, on the structure from r²SCAN+rVV10", "program": "dft", "known_error": "In our tests of HSE06 on 19 crystals without moments, the electronic permittivity was typically 2% from the measured one, and at worst 35% too low."}, "notes": ["The indices and the reflectance, at normal incidence, hold well below the gap and above the vibrations, and the polarisability is by Clausius and Mossotti's relation. A single permittivity is a mean over directions, and the single index and the reflectance follow from the mean electronic permittivity. The principal indices are listed lowest first, and the birefringence is their spread.", "Tensors have x along a and y in the plane of a and b, and a Born tensor is that of the atom at its site's listed position, with a row for each direction of the field. An element's sites are numbered in the structure's order.", "The structure's stability wasn't tested in HSE06.", "The values leave out spin–orbit coupling.", "The remaining notes are on the crystal's structure and ground state.", "The gap in r²SCAN+rVV10 is typically 20 to 30% too narrow, by our tests."], "caution": "Some of these results are doubtful; see the notes after them.", "values": {"electronic_permittivity": 8.65, "refractive_index": 2.94, "principal_refractive_indices": [2.904, 2.916, 3.001], "birefringence": 0.096, "reflectance_below_the_gap": 0.243, "electronic_polarisability_Å3_per_formula_unit": 33.2, "electronic_permittivity_tensor": [[9.0, 0, 0], [0, 8.5, 0], [0, 0, 8.43]], "born_charges_e": [{"site": "Y", "mean": 3.67, "tensor": [[4.33, 0, 0], [0, 2.78, 0.49], [0, -0.36, 3.89]]}, {"site": "Mg", "mean": 1.81, "tensor": [[1.92, 0, 0], [0, 1.64, 0], [0, 0, 1.88]]}, {"site": "In", "mean": 2.48, "tensor": [[2.67, 0, 0], [0, 2.53, 0], [0, 0, 2.25]]}, {"site": "Te1", "mean": -2.59, "tensor": [[-2.46, 0, 0], [0, -2.23, 0], [0, 0, -3.09]]}, {"site": "Te2", "mean": -2.69, "tensor": [[-3.23, 0, 0], [0, -2.36, 0.38], [0, 0.72, -2.46]]}]}, "structure": {"cell": {"a": 4.444, "b": 14.933, "c": 11.675}, "sites": [["Y", "4a", 0, 0, 0], ["Mg", "4c", 0, 0.4628, 0.25], ["In", "4c", 0, 0.7542, 0.25], ["Te", "4c", 0, 0.0774, 0.25], ["Te", "8f", 0, 0.3616, 0.0539]], "relaxed_in": "r²SCAN+rVV10", "starting_structure": "a calculated one from the Open Quantum Materials Database"}, "ground_state": {"method": "r²SCAN+rVV10", "program": "dft", "energy_above_hull_meV_per_atom": 65, "magnetic_order": "none"}, "notes_on_the_results": {"notes": ["Those differ slightly, which adds to the error of any difference between the runs, and can by itself fail a check.", "The field's first k-mesh was too coarse, so HSE06's response is from a finer one.", "Where the gap without exact exchange is narrow or closed, as it is here, HSE06's electronic permittivity can be far off."]}, "run_times": {"this_property": ["HSE06 single point (12 atoms, 12 k-points): 17 s on 16 vCPUs (Intel Xeon).", "HSE06 DFPT permittivity and Born charges with their ground state (12 atoms, 12 k-points): 18 min on 16 vCPUs (Intel Xeon).", "r²SCAN DFPT permittivity and Born charges with their ground state (12 atoms, 12 k-points): 5.5 min on 4 vCPUs (Intel Xeon).", "r²SCAN DFPT permittivity and Born charges with their ground state (12 atoms, 48 k-points, further k-points of its own for the field's response): 48 s on 16 vCPUs (AMD EPYC).", "HSE06 DFPT permittivity and Born charges with their ground state (12 atoms, 81 k-points, further k-points of its own for the field's response): 4.7 min on 32 vCPUs (Intel Xeon).", "Together these used 8.0 vCPU-hours."]}}